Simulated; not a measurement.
{"film": "amorphous In₂O₃", "defect": "one added H", "method": "Plane-wave PAW DFT in VASP 6.6.1, with the potentials In_d, Ga_d_GW, Zn, O and H, at 450 eV, in a periodic amorphous cell of about 72 metal atoms, made self-consistent at the one k-point (¼, ¼, ¼). Each run begins with a rough one in PBEsol, which in a charged cell gives a BRMIX warning, as it starts from neutral atoms. Every run is a single point at a structure that r²SCAN relaxed in our DFT code, in a cell that a learned potential had quenched. A defect's structure is a minimum from a search about one site. It needn't be the lowest there, nor its charge the stable one. The cell has one defect for about 100 O, and a uniform background cancels any charge. Its O are matched to the perfect film's by the least movement, which also names any vacant site, and a distance from the defect is from the nearest of that site and its H. r²SCAN and LAK are meta-GGAs, and HSE06 is a screened hybrid. A shift is a core electron's binding energy, as XPS sees it, less its element's mean in the perfect cell. An initial-state shift has no hole, and is that of the depth of r²SCAN's 1s level, for the metals too. A shift with the hole comes from the cost in total energy of taking an electron from one atom's O 1s, In 3d, Ga 2p or Zn 2p shell and out of the cell, while the valence electrons relax, without spin, and the atoms and the other core electrons are held. That cost less the 1s level's depth is set against its mean over eight O, or two atoms of that metal, drawn at random from the perfect cell, and the difference is added to the initial-state shift. A defect's cell is aligned with the perfect one on the levels of the half of the atoms that lie furthest from the defect. The atoms described are any hydroxyl's O, the nearest metal to any H on metal and, where electrons are trapped, the nearby metal or pair of metals whose spheres gain most s electrons in r²SCAN. Beside an H, those must also match the metals that hold the electrons in our DFT code. If that leaves no O or no metal, the most changed one is added, which is that within 4 Å whose 1s level the defect moves most, up or down. In, Ga and Zn count as bonded to O within 2.65, 2.35 and 2.5 Å, and to H within 2.45, 2.2 and 2.25, and H to O within 1.3.", "film's_making": "The film is modelled by 7 cubic, periodic and stoichiometric cells of 180 atoms, with no surface and no hydrogen of their own. A learned potential cooled each from a melt, at 30 K/ps from 1,900 to 700 K, at no pressure. Most compositions were cooled more slowly, but those like this one then tend to crystallise. 5 more of this film's cells were dropped for beginning to crystallise. r²SCAN relaxed the cells to zero pressure, though a cube keeps a shear stress of about 1 GPa, and aged them: it put a vacancy (neutral, and +2) or a proton at each O, or a hydride beside each metal atom, relaxed, undid that and relaxed again, and kept any form that was over 0.04 eV lower with no O–O or metal–metal bond. A wider search can still find lower ones. A sputtered or ALD film isn't made so, and its structure may differ.", "known_errors": "An initial-state shift can have the wrong sign beside a defect: in our first 450 or so defects, r²SCAN's hole added 0.4 to 1.0 eV at a hydroxyl, and took 0.3 to 1.0 eV from a metal with trapped electrons, 0.2 ± 0.1 from a hydride's metal and 0.1 ± 0.2 from an O beside a vacancy. Beside a charged defect that was alone, with no free carriers, the shifts would be roughly 0.2 eV higher for each positive charge and lower for each negative one, which can be 100% of them, and that isn't added. The few drawn atoms leave the zero of the shifts with a hole unsure by about 0.04 eV, or 8% of a shift of 0.5 eV. In five defects' cells, a cutoff of 600 eV or four k-points moved r²SCAN's shifts by at most 0.01 eV, or 2% of their mean size. Between gases, such shifts were within about 5% of those of PySCF with all electrons, though each metal had only two or three gases. No larger cell was tried, and no second code has repeated a film.", "lab_check": "Against hydroxyls' measured O 1s shifts in eight crystalline hydroxides and oxyhydroxides, r²SCAN's were 14% (0.16 eV) off on average, mostly too small, which passes our bar of 25%. LAK's and HSE06's were 12% off. In amorphous InGaZnO₄, ZnGa₂O₄ and ZnAl₂O₄, seven separations of O 1s from a metal's line, less the same in that metal's own oxide, were 92% (0.23 eV) off in r²SCAN, which misses that bar, though the sources themselves scatter by 0.1 to 0.3 eV. The shifts of metal–metal bonds in GaSe and InSe had the right sign and were 33% too small, but are too few for a test. No shift at a vacancy or a hydride was checked.", "series": "XPS shifts: added H atoms in amorphous In₂O₃", "cell": {"name": "cell 1, site 90", "atoms_with_no_defect": "In72 O108", "side_Å": 13.46, "film's_density_g/cm³": 6.77}, "charge": "−1", "hydrogen_is": "H on metal", "atoms_within_4_Å_of_the_defect_or_described_below,_by_their_numbers_in_this_cell,_xyz_in_Å": "H 180: 0.00 0.00 0.00; In 70: 0.14 1.84 -0.44; In 67: -1.23 -1.49 -0.62; O 96: -2.36 0.16 0.64; O 152: 0.96 0.90 -2.15; O 78: -0.16 -2.37 1.05; In 18: 1.38 -1.13 2.10; O 158: 0.62 -2.25 -1.56; In 41: 2.09 -0.79 -1.70; O 170: 1.94 1.98 0.71; O 90: 0.32 0.51 2.84; O 153: 2.81 -0.98 0.32; O 161: -0.92 2.54 1.35; O 84: -2.16 -0.27 -2.19; In 60: -1.76 0.83 2.61; O 145: -1.47 2.38 -1.83; In 12: -3.21 1.26 -0.96; In 33: 0.92 2.54 2.49; In 1: -0.83 1.16 -3.46; In 6: 1.28 -3.56 -0.05; O 167: -2.98 -2.52 0.50; O 86: -2.03 -1.37 3.09; In 66: 3.72 0.99 0.98", "about_this_form": ["This form came from a search for H on metal, which usually isn't the lowest at this charge: in r²SCAN a hydroxyl beside a metal–metal bond is often lower."], "atoms": [{"line": "O 1s of atom 152", "is": "the most changed O within 4 Å", "neighbours_(and_how_many_O_each_metal_has)": "In at 2.08 Å (5 O), In at 2.11 Å (5 O), In at 2.24 Å (6 O), In at 2.29 Å (7 O)", "from_the_defect_Å": 2.52, "in_the_perfect_film": "In at 2.06 Å (5 O), In at 2.09 Å (5 O), In at 2.29 Å (7 O), In at 2.41 Å (6 O)", "moved_from_there_Å": 1.2, "initial-state_shift_in_r²SCAN_eV": -0.49, "of_which_the_change_from_the_perfect_film_eV": -0.49, "shift_with_the_hole_eV": {"r²SCAN": -0.47, "LAK": -0.5, "HSE06": -0.49}}, {"line": "In 3d of atom 70", "is": "the nearest metal to an H on metal", "neighbours": "O at 2.11, 2.14, 2.20, 2.20 and 2.23 Å; H at 1.90 Å; nearest metal In at 3.11 Å", "from_the_defect_Å": 1.9, "in_the_perfect_film": "O at 2.06, 2.12, 2.13, 2.13 and 2.17 Å; nearest metal In at 3.10 Å", "moved_from_there_Å": 0.18, "initial-state_shift_in_r²SCAN_eV": -0.25, "of_which_the_change_from_the_perfect_film_eV": -0.22, "shift_with_the_hole_eV": {"r²SCAN": -0.38, "LAK": -0.4, "HSE06": -0.41}}], "other_atoms_within_4_Å": {"columns": "the atom (and its neighbours), its distance from the defect in Å, its initial-state shift in r²SCAN, and the change in that from the perfect film, in eV", "rows": ["In 67 (6 O and 1 H, was 7 O) 2.03 0.18 -0.01", "O 96 (In4) 2.45 -0.17 -0.13", "O 78 (In4) 2.60 -0.13 -0.14", "In 18 (6 O) 2.75 0.44 0.10", "O 158 (In3) 2.81 -0.40 0.13", "In 41 (5 O) 2.81 -0.17 -0.09", "O 170 (In4, was In3) 2.86 -0.33 -0.09", "O 90 (In3) 2.90 -0.14 0.01", "O 153 (In4) 2.99 0.40 0.03", "O 161 (In4) 3.02 0.23 -0.17", "O 84 (In4) 3.09 0.34 0.14", "In 60 (6 O) 3.26 0.24 0.02", "O 145 (In4) 3.34 0.10 -0.10", "In 12 (6 O) 3.58 -0.18 0.00", "In 33 (6 O) 3.67 -0.46 -0.08", "In 1 (6 O) 3.74 -0.17 -0.10", "In 6 (5 O) 3.79 0.17 0.00", "O 167 (In4) 3.93 0.12 0.00", "O 86 (In4) 3.95 -0.20 -0.06", "In 66 (5 O) 3.97 0.05 -0.04"]}, "initial-state_shifts_in_r²SCAN_of_the_cell's_108_O": {"mean_change_from_the_perfect_film_of_the_12_within_4_Å_eV": -0.07, "greatest_eV": {"here": 0.71, "at_the_same_sites_in_the_perfect_film": 0.79}, "number_over_+0.8_eV": {"here": 0, "at_the_same_sites_in_the_perfect_film": 0}}, "rough_addition_to_the_shifts_beside_the_defect_if_it_were_alone,_with_no_background_or_free_carriers,_as_a_point_charge_in_the_film's_calculated_static_permittivity_eV": -0.16, "mean_seconds_for_one_hole_on_16_vCPUs,_with_the_last_two_starting_from_r²SCAN's_orbitals": {"the start in PBEsol": 221, "r²SCAN": 454, "LAK": 610, "HSE06": 2341}, "run_times": ["r²SCAN ground state, with core levels and field gradients, in VASP, 2 runs (180 to 181 atoms): 620 to 678 s each on 16 vCPUs (AMD EPYC, Intel Xeon).", "single points with a core hole in r²SCAN, then LAK, then HSE06, in VASP, 2 runs (181 atoms): 3,284 to 3,972 s each on 16 vCPUs (AMD EPYC).", "LAK ground state, with core levels and field gradients, in VASP (181 atoms): 989 s on 16 vCPUs (AMD EPYC).", "HSE06 ground state, with core levels and field gradients, in VASP (181 atoms): 1,745 s on 16 vCPUs (Intel Xeon)."]}